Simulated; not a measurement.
{"formula": "Ba2CePtO6", "space_group": "Fm-3m", "property": "band gap under pressure", "method": {"name": "r²SCAN, from cells of slightly less and more volume with the shape and atoms relaxed, at 0 K", "program": "dft", "known_error": "In our tests of r²SCAN on nine mostly stiff crystals without moments, the gap's dE/d ln V was on average 1.0 eV from the measured one and its dE/dP 7 meV per GPa, though a soft crystal's error per GPa can be many times that."}, "notes": ["The slopes leave out spin–orbit coupling, which can change them.", "The remaining notes are on the crystal's structure and ground state.", "In our tests on compounds of Rh, Ir, Pd, Pt or Au with oxygen or a halogen, the gap in r²SCAN was typically 30 to 50% narrower than HSE06's, which may itself be too wide.", "With spin–orbit coupling a gap in r²SCAN is usually too narrow, so it needn't be nearer the real one than the gap without."], "structure": {"cell": {"a": 8.437}, "sites": [["Ba", "8c", 0.25, 0.25, 0.25], ["Ce", "4a", 0, 0, 0], ["Pt", "4b", 0.5, 0.5, 0.5], ["O", "24e", 0.2615, 0, 0]], "relaxed_in": "r²SCAN", "starting_structure": "a measured one from the Crystallography Open Database"}, "values": {"gap_slope_with_pressure_meV_per_GPa": 20.2, "gap_slope_with_log_volume_eV": -3.09, "least_direct_gap_slope_with_log_volume_eV": -3.09, "hydrostatic_bulk_modulus_GPa": 153}, "ground_state": {"method": "r²SCAN", "program": "dft", "energy_above_hull_meV_per_atom": 0, "band_gap_eV": 1.63, "band_gap_with_spin_orbit_eV": 1.38, "magnetic_order": "none"}, "notes_on_the_results": {"notes": ["With 2% less and more volume (steps of 0.02 in ln V), and the shape and atoms relaxed, the pressure changes by +3.21 and −2.92 GPa, which is a bulk modulus of 153 GPa.", "The r²SCAN gap changes by +63 meV when squeezed and by −61 meV when stretched, so dE/d ln V is −3.09 eV and dE/dP is 20.2 meV per GPa.", "The gap stays direct, so the least direct gap has nearly the same slope."]}, "run_times": {"this_property": ["r²SCAN relaxation in a fixed cell, 3 runs (10 atoms, 7×7×7 k-mesh, 2 steps): 15 to 23 s each on 4 vCPUs (AMD EPYC), summing to 53 s.", "r²SCAN single point with band energies, 3 runs (10 atoms, 4×4×4 k-mesh, bands at 24 k-points): 6 to 9 s each on 4 vCPUs (AMD EPYC), summing to 21 s.", "Together these used 4.9 vCPU-minutes."]}}